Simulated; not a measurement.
{"formula": "Cu2SiS3", "space_group": "Cc", "property": "infrared spectrum", "method": {"name": "r²SCAN, from the harmonic vibrations at Γ and the Born charges", "program": "dft", "known_error": "In our tests of r²SCAN on 200 measured infrared and Raman lines of 41 crystals, half of the frequencies were within 1.6% and nine in ten within 7%, soft ones worst, but no intensity was compared with a measurement."}, "notes": ["By symmetry, the optical modes are 16A′ + 17A″, seen in both Raman and infrared spectra.", "The lines are at their harmonic, transverse frequencies. Stability away from Γ wasn't calculated. Only some are described one by one, mostly the strongest. Intensities are areas, averaged over directions and for a mole of the formula as it's written. A relative one has the largest as 100. Brackets give the direction of the field that is absorbed. Only the main shares of the kinetic energy are given. A line with no motion named may still stretch bonds.", "The remaining notes are on the crystal's structure and ground state.", "r²SCAN puts Cu's and Ag's filled d levels too high, so such a compound's gap is typically 0.6 to 1.1 eV too narrow, and can close."], "caution": "Some of these results are doubtful; see the notes after them.", "structure": {"cell": {"a": 6.308, "b": 11.102, "c": 6.288, "beta": 108.31}, "sites": [["Cu", "4a", 0, 0.0875, 0], ["Cu", "4a", 0.0003, 0.2551, 0.4978], ["Si", "4a", 0.0216, 0.4152, 0.0203], ["S", "4a", 0.3716, 0.4158, 0.117], ["S", "4a", 0.3824, 0.2387, 0.6178], ["S", "4a", 0.3868, 0.0757, 0.1448]], "relaxed_in": "r²SCAN", "starting_structure": "a calculated one from the Materials Project"}, "values": {"infrared_active_lines": 33, "strongest_line_cm-1": 553, "its_intensity_km_per_mol": 488, "total_intensity_km_per_mol": 1821, "highest_polar_longitudinal_frequency_cm-1": 581, "lines": [{"frequency_cm-1": 70, "symmetry": "A″ (∥ b)", "relative_intensity": 0, "raman_active": true, "kinetic_energy": "Cu 81%, S 17%"}, {"frequency_cm-1": 274, "symmetry": "A′ (⊥ b)", "relative_intensity": 7, "raman_active": true, "kinetic_energy": "S 81%, Cu 17%"}, {"frequency_cm-1": 277, "symmetry": "A′ (⊥ b)", "relative_intensity": 11, "raman_active": true, "kinetic_energy": "S 85%"}, {"frequency_cm-1": 352, "symmetry": "A′ (⊥ b)", "relative_intensity": 6, "raman_active": true, "kinetic_energy": "S 89%"}, {"frequency_cm-1": 357, "symmetry": "A″ (∥ b)", "relative_intensity": 8, "raman_active": true, "kinetic_energy": "S 88%", "motion": "stretches Si–S"}, {"frequency_cm-1": 383, "symmetry": "A′ (⊥ b)", "relative_intensity": 89, "raman_active": true, "kinetic_energy": "S 59%, Si 41%", "motion": "stretches Si–S"}, {"frequency_cm-1": 475, "symmetry": "A″ (∥ b)", "relative_intensity": 64, "raman_active": true, "kinetic_energy": "S 50%, Si 50%", "motion": "stretches Si–S"}, {"frequency_cm-1": 501, "symmetry": "A′ (⊥ b)", "relative_intensity": 25, "raman_active": true, "kinetic_energy": "Si 55%, S 45%", "motion": "stretches Si–S"}, {"frequency_cm-1": 553, "symmetry": "A′ (⊥ b)", "relative_intensity": 100, "raman_active": true, "kinetic_energy": "Si 63%, S 37%", "motion": "stretches Si–S"}, {"frequency_cm-1": 553, "symmetry": "A″ (∥ b)", "relative_intensity": 25, "raman_active": true, "kinetic_energy": "Si 62%, S 38%", "motion": "stretches Si–S"}], "all_absorbing_lines_cm-1": [70, 72, 73, 83, 92, 96, 112, 116, 122, 151, 165, 174, 191, 209, 241, 261, 261, 274, 277, 286, 291, 302, 308, 312, 331, 352, 357, 383, 427, 475, 501, 553, 553], "their_relative_intensities": [0, 0, 0, 0, 0, 0, 0, 0, 0, 0, 2, 1, 0, 0, 0, 1, 3, 7, 11, 5, 4, 1, 6, 5, 1, 6, 8, 89, 6, 64, 25, 100, 25]}, "ground_state": {"method": "r²SCAN", "program": "dft", "energy_above_hull_meV_per_atom": 6, "magnetic_order": "none"}, "notes_on_the_results": {"notes": ["The second strongest line, at 383 cm⁻¹, is 89% as strong as the strongest, so a small error could make them change places.", "The Born charges, as means over directions and each element's atoms, are 0.64 for Cu, 3.13 for Si and −1.47 for S."]}, "run_times": {"this_property": ["r²SCAN DFPT Γ-point phonons, permittivity and Born charges with their ground state (12 atoms, 80 k-points, 504-point k-mesh for the field's response in a reduced basis): 17 min on 16 vCPUs (Intel Xeon)."]}}